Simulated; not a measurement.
{"formula": "BaVOF4", "space_group": "Pca2_1", "property": "band gap", "method": {"name": "HSE06, without phonons or spin–orbit coupling", "program": "dft", "known_error": "In our tests on seven magnetic oxides of Ti or V, HSE06's gap was 0.9 to 2.2 eV wider than the measured one."}, "notes": ["The least direct gap is taken within one spin.", "Excitations within a partly filled d shell can absorb light far below this gap.", "Coordinates of k are in the reciprocal axes of the conventional cell.", "The remaining notes are on the crystal's structure and ground state.", "r²SCAN+U can choose the wrong magnetic order, or give one to a crystal that really has none.", "A U can give moments to a compound with one d electron that really has none, as it does the metal SrVO₃, and VO₂, whose ions really pair."], "caution": "The crystal's structure or ground state is in some doubt; see the notes after the results.", "values": {"band_gap_eV": 3.09, "gap_type": "indirect, but nearly direct", "valence_top_at": "zone-boundary point k = (0, 0.5, 0)", "conduction_bottom_at": "Γ", "least_direct_gap_eV": 3.1, "least_direct_gap_at": "zone-boundary point k = (0, 0.5, 0)", "sizes_of_the_largest_moments_within_atomic_spheres_μB": {"V": 0.76}}, "structure": {"cell": {"a": 13.657, "b": 5.195, "c": 5.451}, "sites": [["Ba", "4a", 0.0951, 0.2382, 0], ["V", "4a", 0.1747, 0.7993, 0.4964], ["O", "4a", 0.2466, 0.9277, 0.2707], ["F", "4a", 0.0801, 0.6618, 0.2727], ["F", "4a", 0.0824, 0.684, 0.7476], ["F", "4a", 0.0865, 0.0901, 0.5058], ["F", "4a", 0.2326, 0.4775, 0.5287]], "relaxed_in": "r²SCAN+U (U = 1 eV on V)", "starting_structure": "a guess, made by putting other elements into another crystal's structure, and relaxing or resizing it with learned potentials"}, "ground_state": {"method": "r²SCAN+U", "program": "dft", "energy_above_hull_meV_per_atom": 0, "band_gap_eV": 1.4, "magnetic_order": "ferromagnetic", "kind_of_order_is_decided_in_this_method": false}, "notes_on_the_results": {"notes": ["Both edges belong to the majority spin.", "The remaining notes are on the crystal's structure and ground state.", "The magnetic order is undecided, since the lowest states are too close to rank with confidence."]}, "run_times": {"this_property": ["HSE06 single point with band energies (28 atoms, 18 k-points, bands at 7 k-points, spin-polarised): 89 s on 16 vCPUs (AMD EPYC)."]}}